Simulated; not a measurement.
{"formula": "Fe2Pd3Ag", "space_group": "P4/mmm", "property": "Bader charges", "method": {"name": "r²SCAN, with Bader's analysis of the density", "program": "our DFT code", "known_error": "In our tests on over 100 crystals, our DFT code's and VASP's mean charges of an element differed by 0.01 e in the median, and by about 0.3 e at most, in perchlorates, where our DFT code's match a calculation with all the electrons."}, "notes": ["Sites are numbered by element in the order of the structure's list, and are given only where an element's atoms differ by 0.05 e or more.", "A Bader charge is not an oxidation state: in a salt it's usually smaller, and in an alloy it also counts how the atoms share the space.", "Our own script averages the atoms' charges, and gives any maximum of the density on a bond between two like atoms of a non-metal or metalloid to those atoms.", "Electrons between the atoms, as in an electride, count as an atom's unless the density has a maximum there.", "The remaining notes are on the crystal's structure and ground state.", "r²SCAN puts the magnetic metals Cr, Fe and Co too low in energy beside many of their compounds, so one that has been made can seem unstable, most of all where that element is among its competing phases.", "r²SCAN can give a metal moments that are too large, or that the real one lacks, and can choose the wrong order."], "structure": {"cell": {"a": 2.768, "c": 11.35}, "sites": [["Fe", "2g", 0, 0, 0.1605], ["Pd", "1c", 0.5, 0.5, 0], ["Pd", "2h", 0.5, 0.5, 0.3148], ["Ag", "1b", 0, 0, 0.5]], "relaxed_in": "r²SCAN", "starting_structure": "a calculated one from the Alexandria database"}, "values": {"mean_charges_e": {"Fe": 0.64, "Pd": -0.45, "Ag": 0.08}, "charges_of_unlike_sites_e": {"Pd1": -0.6, "Pd2": -0.38}, "mean_basin_volumes_Å3": {"Fe": 11.0, "Pd": 16.4, "Ag": 15.8}}, "ground_state": {"method": "r²SCAN", "program": "our DFT code", "energy_above_hull_meV_per_atom": 15, "magnetic_order": "ferromagnetic"}, "run_times": {"this_property": ["Our DFT code, r²SCAN single point with Bader charges (6 atoms, 1,296 k-points, spin-polarised): 80 s on 4 vCPUs (AMD EPYC)."]}}